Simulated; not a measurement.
{"formula": "KPbLaBr6", "space_group": "P-31c", "property": "refractive index and optical absorption", "method": {"name": "r²SCAN with spin–orbit coupling, by independent particles, with the shift that would give HSE06's gap without the coupling, and without excitons, local fields or phonons", "program": "dft", "known_error": "In our tests it missed 15 measured gaps of compounds of Tl, Pb or Bi by 0.4 eV on average, mostly too low, and eight refractive indices were 4% too high."}, "notes": ["Each transition is smeared by 0.1 eV, which limits how well an onset is placed.", "r²SCAN misplaces the f levels of La, so the transitions from or to them are unreliable.", "In our tests on five halides of Tl or Pb, HSE06's gap with the coupling was 0.4 to 1.0 eV narrower than the measured one.", "The remaining notes are on the crystal's structure and ground state.", "Without spin–orbit coupling, the gap in r²SCAN+rVV10 of a halide of Tl or Pb is typically about 10% too narrow.", "With spin–orbit coupling a gap in r²SCAN+rVV10 is usually too narrow, so it needn't be nearer the real one than the gap without."], "structure": {"cell": {"a": 7.709, "c": 13.416}, "sites": [["K", "2b", 0, 0, 0], ["Pb", "2c", "1/3", "2/3", 0.25], ["La", "2d", "2/3", "1/3", 0.25], ["Br", "12i", 0.0075, 0.364, 0.6257]], "relaxed_in": "r²SCAN+rVV10", "starting_structure": "a calculated one from the Alexandria database"}, "values": {"refractive_index_at_long_wavelengths": 1.84, "electronic_permittivity": 3.38, "refractive_index_at_589_nm": 1.89, "refractive_index_at_589_nm_by_polarisation": {"across c": 1.91, "along c": 1.86}, "birefringence_at_long_wavelengths": 0.044, "birefringence_at_589_nm": 0.051, "abbe_number": 23, "onset_of_direct_absorption_at_1_per_μm_eV": 4.85, "onset_above_band_gap_eV": 0.07, "onset_of_direct_absorption_at_10_per_μm_eV": 4.85, "direct_absorption_at_589_nm_per_μm": 0, "efficiency_of_an_ideal_solar_cell_0.5_μm_thick_by_direct_absorption_percent": 0.0}, "ground_state": {"method": "r²SCAN+rVV10", "program": "dft", "energy_above_hull_meV_per_atom": 67, "magnetic_order": "none"}, "notes_on_the_results": {"notes": ["Every transition is moved up by 1.09 eV, which without the coupling would make the least direct gap 5.19 eV, as in HSE06. The coupling narrows r²SCAN's least direct gap by 0.34 eV, to 3.76 eV, which the shift makes 4.85 eV. It narrows r²SCAN's band gap by 0.37 eV, and the same change turns the 5.14 eV in HSE06 into 4.78 eV.", "Up to 12 eV, the mean ε₂, smoothed by 0.1 eV, has 6 peaks, of which the lowest in energy and the most prominent are 3.5 at 4.9 eV, 4.5 at 5.9 eV, 5.5 at 7.4 eV and 4.0 at 8.9 eV.", "Without the coupling, by the same functional and shift, absorption would reach 1 per μm at 5.19 eV, which is 0.05 eV above its band gap of 5.14 eV; the index at 589 nm would be 1.87; the Abbe number would be 26.5; a film's efficiency would be 0.0%.", "HSE06's own gap with the coupling is 4.25 eV, where this spectrum takes 4.78."]}, "run_times": {"this_property": ["r²SCAN single point, 2 runs (18 atoms): 16 s (18 k-points) and 27 s (75 k-points) on 4 vCPUs (Intel Xeon).", "r²SCAN single point with band energies, 2 runs (18 atoms, 18 k-points): 13 s (bands at 30 k-points) and 21 s (bands at 32 k-points) on 16 vCPUs (Intel Xeon).", "HSE06 single point with band energies (18 atoms, 12 k-points, bands at 4 k-points): 29 s on 16 vCPUs (AMD EPYC).", "r²SCAN+SOC single point with band energies (18 atoms, 18 k-points, with a search for the band edges over many further k-points): 19 s on 16 vCPUs (AMD EPYC).", "r²SCAN+SOC single point with independent-particle optics (18 atoms, 48 k-points, 1,296-point k-mesh for the optics, 432 bands): 24 min on 16 vCPUs (Intel Xeon).", "r²SCAN single point with independent-particle optics (18 atoms, 48 k-points, 1,296-point k-mesh for the optics, 216 bands): 2.4 min on 16 vCPUs (Intel Xeon).", "r²SCAN single point with independent-particle optics (18 atoms, 48 k-points, 216 bands, k·p interpolation between the k-points): 2.8 min on 4 vCPUs (Intel Xeon).", "Together these used 7.5 vCPU-hours."]}}